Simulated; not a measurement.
{"formula": "Ba6PN2F3", "space_group": "C2/m", "property": "orbital make-up of the electronic states", "method": {"name": "r²SCAN+rVV10, with Löwdin's projections of the states", "program": "our DFT code", "known_error": "In our tests on 61 crystals, our DFT code and VASP agreed within 0.05 eV on a centre and 1 point on a share nine times in ten, but another choice of orbitals often changes a share by 10 to 60% of itself, and typically moves a centre by 0.1 eV, or by 0.3 for an early metal's d and 0.7 for a metal's p."}, "notes": ["Our DFT code projects the states on free atoms' orbitals, made orthogonal by Löwdin's method, and our own script averages over energy, so counts and shares are approximate.", "A shell's centre is the mean energy of the middle 80% of its filled states, over all its element's atoms, and its marks are the means around their 10% and 90% points. Its count includes its share of the bonds, so a formally empty shell has one too.", "What a shell has below the lowest energy that is counted, as in the 2s bands of N, O and F, is left out, so its count can be short.", "Energies are from the valence-band top, and states are counted down to −12 eV, or −17 for Ba 5p. A shell may have gaps between its marks, so its centre is a mean and needn't be a level. Weight in a distant band can pull a mark far out, and the centre too.", "The shares of the highest filled and the lowest empty state are means over any states that are degenerate with them. Those within 0.3 eV can differ, since a flatter band nearby can outweigh that state.", "The rest of the states lies in shells that aren't named, such as most elements' outer s, or in no orbital, as between the atoms. Most metals' empty p shells aren't projected on, so their neighbours' counts and shares take in part of that weight.", "The empty d shell of Ba is projected on for the shares, and not for the counts.", "The d shell of Ba is wide enough to take in part of the neighbours' states, so its weight in the filled states can be too high.", "These states are calculated without spin–orbit coupling, which would split Ba 5p.", "The remaining notes are on the crystal's structure and ground state.", "The gap in r²SCAN+rVV10 is typically 20 to 30% too narrow, by our tests."], "values": {"filled_shells": {"Ba 5p": {"electrons_per_atom": 5.9, "centre_eV": -12.58, "lower_mark_eV": -13.4, "upper_mark_eV": -11.6}, "P 3p": {"electrons_per_atom": 4.8, "centre_eV": -0.4, "lower_mark_eV": -0.8, "upper_mark_eV": -0.1}, "N 2p": {"electrons_per_atom": 4.7, "centre_eV": -0.4, "lower_mark_eV": -0.9, "upper_mark_eV": -0.1}, "F 2p": {"electrons_per_atom": 5.7, "centre_eV": -5.47, "lower_mark_eV": -5.6, "upper_mark_eV": -5.4}}, "shares_within_0.3_eV_of_the_valence_band_top_percent": {"N 2p": 48, "Ba 5d": 23, "P 3p": 22, "F 2p": 1, "the rest": 6}, "shares_within_0.3_eV_of_the_conduction_band_bottom_percent": {"Ba 5d": 95, "N 2p": 1, "the rest": 2}, "shares_of_the_highest_filled_state_percent": {"N 2p": 52, "P 3p": 21, "Ba 5d": 21, "F 2p": 2, "the rest": 5}, "shares_of_the_lowest_empty_state_percent": {"Ba 5d": 97, "N 2p": 1, "the rest": 2}}, "structure": {"cell": {"a": 7.175, "b": 12.469, "c": 7.025, "beta": 110.8}, "sites": [["Ba", "4i", 0.281, 0, 0.7531], ["Ba", "8j", 0.2325, 0.3162, 0.7658], ["P", "2a", 0, 0, 0], ["N", "4g", 0, 0.3313, 0], ["F", "2d", 0, 0.5, 0.5], ["F", "4h", 0, 0.1622, 0.5]], "relaxed_in": "r²SCAN+rVV10", "starting_structure": "a calculated one from the Alexandria database"}, "ground_state": {"method": "r²SCAN+rVV10", "program": "our DFT code", "energy_above_hull_meV_per_atom": 61, "magnetic_order": "none"}, "notes_on_the_results": {"notes": ["The highest energy at which Ba 5p holds most of the states is −12.10 eV, and the next band begins 1.60 eV above that."]}, "run_times": {"this_property": ["Our DFT code, r²SCAN+rVV10 single point with density of states, 2 runs (12 atoms, 100 k-points, 900-point k-mesh for the density of states): 41 to 42 s each on 16 vCPUs (AMD EPYC).", "Of these, the runs added for the analysis of the shells (methods run: r²SCAN+rVV10) used 11 vCPU-minutes.", "Of these, the runs added for the analysis of the band edges (methods run: r²SCAN+rVV10) used 11 vCPU-minutes.", "A calculation may also rest on runs that weren't added for it."]}}